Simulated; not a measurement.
{"material": "amorphous SiO₂/largely crystalline HfO₂ with an oxide layer of Ce, at 10.9×10¹⁴ cations/cm²", "family": "thinner and thicker dipole layers between amorphous silica and largely crystalline hafnia", "design": {"dopant": "Ce", "codopant": null, "share": 50, "cations": 12}, "added_cations_1e14_per_cm2": {"Ce": 10.88}, "method": "Learned potentials made this structure. NEP89 quenched the two films, and PET-MAD relaxed them, and then, with every mass set to 25 u, melted the middle of the stack at 5000 K, held it at 3200 K for 4.5 ps, cooled it to 1400 K in 9 ps and then to 100 K, and relaxed it. r²SCAN at 500 eV (PAW, Γ point, dipole correction) then relaxed it for up to 12 steps, towards 0.12 eV/Å. Atoms tagged 0 stayed where the potentials put them, and those tagged 2 moved as one body. The undoped stacks' and crystalline oxides' values were calculated beforehand in the DFT code, with the same PAW files. A threshold shift is the vacuum step of a blank, which is the same stack with a layer of HfO₂, less this stack's. The blank's layer has as many cations as this one. What HSE06 adds to the blank is taken from a blank with eight. No cell was tested for whether bonds still join the silica to the hafnia.", "check_against_measurements": "At this dose the method failed its check. With La, Al and Y, mean shifts from the blank were 0.37 V off, where predicting no shift gives 0.29, though the three came out in the measured order. From the stack with no layer, which wasn't the check's zero, they were 0.20 V off. The measured values were interpolated or scaled from other doses, and the other elements and quantities are unchecked at this one. No measured shift was compared for Ce.", "limits": "There is no silicon channel, gate metal or fixed charge, and the layer was put at the interface by hand. The potentials have no explicit long-range electrostatics. PET-MAD's energies favour large dipoles more than r²SCAN's do, so it probably exaggerates differences between layers. The slab's free faces can set its gap. The melt's height is fixed by an assumed volume for each oxide, which the added thickness mostly repeats.", "note": "This is one small glass. Its step scatters from glass to glass by 0.6 to 1.2 V, depending on the layer, so only the mean of many is a prediction. A state's shares are as the DFT code divides it among the atoms, and another division would give other shares.", "zero_of_the_shifts": "The blank only adds HfO₂ to HfO₂, which should shift nothing, yet its vacuum step lies 0.41 ± 0.05 V from that of the stack with no layer, for an unknown cause. So the zero of these shifts is unsure by about that much, and those from the blank were mostly more negative than the measured ones.", "threshold_shift_of_all_cells_V": {"mean": -0.742, "standard_error": 0.063, "cells": 125, "mean_from_the_stack_with_no_layer": -0.341}, "r2SCAN": {"vacuum_step_hafnia_less_silica_eV": -0.927, "slab_gap_eV": 1.066, "highest_filled_state_shares": {"O": 0.93, "Si": 0.0, "Hf": 0.03, "Ce": 0.04}, "lowest_empty_state_shares": {"O": 0.04, "Si": 0.0, "Hf": 0.0, "Ce": 0.96}, "threshold_shift_V": -0.8, "largest_force_left_eV_per_angstrom": 0.094, "dopants": {"Ce": {"effective_coordination_number": 5.47, "oxygen_bond_angstrom": 2.254, "share_of_its_oxygens_on_Si": 0.38, "share_of_its_oxygens_on_Hf": 0.45}}, "Si_O_Si_bridges": 40, "oxygens_on_one_Si": 16, "O_O_bonds": 0}, "structure_from_the_learned_potentials": {"cell_angstrom": [10.5, 10.5, 31.0], "elements": "O O O Si O Si Si Si Si O O O Si O O Si O O Si O Si O O Si O Si O Si O Si O O O O O Si O O Si O Si O O O O O O Si O O O O O O O Si O Si Si Si Si O Si O O O O O Si O O O O Hf O Hf Hf O O O O O O O O O Hf Hf O O O Hf O Hf O O O O Hf O Hf O O O Hf O Hf Hf O O O O Hf Hf Hf O Hf Hf O Hf O O O Hf Hf Hf O O O Hf O Hf O O O O O O O O Hf O O O O O O O O O O Ce Ce O O Ce O O O O O O Ce Ce Ce O O Ce O Ce Ce O O Ce Ce O O Ce O O", "tags": "101001111001011111000011000010001111110101010010000100011110101101010100221221221222211121211122222122112111212212211112111122121221112121111222111111111111111111111111111111111111", "positions_angstrom": [[4.588, 8.25, 9.724], [8.64, 5.703, 7.589], [2.306, 9.787, 9.176], [5.654, 4.928, 6.779], [6.681, 10.021, 8.889], [5.351, 0.307, 8.543], [6.27, 4.719, 10.896], [10.187, 6.943, 13.494], [1.189, 4.581, 9.216], [6.353, 4.644, 8.226], [8.553, 8.902, 7.471], [0.959, 2.342, 12.421], [1.719, 0.686, 8.57], [6.714, 5.058, 12.462], [5.708, 6.144, 10.415], [9.699, 9.617, 11.725], [4.454, 9.735, 7.689], [0.722, 10.255, 11.705], [2.967, 1.622, 6.001], [2.766, 3.223, 5.69], [8.082, 9.222, 8.968], [2.188, 3.916, 8.059], [7.384, 7.721, 9.225], [1.496, 1.134, 11.459], [8.873, 7.211, 5.442], [7.969, 4.474, 8.436], [9.904, 9.843, 5.43], [2.728, 4.519, 6.644], [4.188, 5.193, 13.406], [0.227, 0.651, 5.971], [0.451, 7.987, 6.812], [4.494, 1.259, 5.508], [8.777, 2.948, 13.344], [9.168, 9.563, 10.127], [7.74, 4.344, 10.131], [3.511, 8.809, 8.649], [1.324, 1.549, 9.879], [6.656, 8.545, 11.398], [8.563, 2.838, 6.048], [3.108, 1.252, 11.788], [8.208, 5.837, 6.018], [8.752, 0.115, 12.556], [2.876, 1.287, 7.595], [4.645, 0.671, 9.931], [8.455, 3.114, 7.662], [5.592, 3.574, 5.914], [5.25, 7.393, 13.131], [9.53, 8.482, 6.258], [0.432, 0.506, 7.587], [6.58, 5.996, 5.971], [1.726, 0.815, 5.309], [1.796, 4.502, 10.735], [4.114, 5.325, 6.905], [0.811, 6.047, 8.598], [7.326, 1.817, 5.633], [6.061, 7.679, 10.135], [2.452, 1.072, 15.398], [4.63, 0.61, 11.549], [5.785, 8.881, 12.701], [1.43, 6.865, 7.346], [3.514, 2.348, 15.296], [1.761, 5.754, 6.195], [5.664, 5.834, 13.462], [10.19, 3.957, 9.461], [8.563, 4.352, 5.362], [4.428, 9.64, 12.215], [5.712, 1.647, 7.746], [9.635, 5.573, 12.735], [5.797, 2.002, 6.176], [9.905, 8.169, 12.435], [2.737, 7.598, 7.976], [9.898, 2.016, 5.667], [8.077, 3.063, 23.878], [9.551, 10.062, 25.262], [0.708, 6.496, 17.221], [9.553, 3.062, 25.262], [1.714, 8.312, 24.159], [1.131, 3.16, 19.904], [0.347, 4.81, 25.63], [2.827, 6.562, 23.875], [7.934, 8.989, 18.013], [5.548, 6.564, 23.681], [8.406, 1.313, 25.691], [3.154, 4.812, 25.689], [8.075, 6.565, 23.879], [1.514, 1.33, 21.986], [6.224, 2.795, 17.433], [2.37, 4.813, 20.045], [0.346, 8.312, 25.633], [0.561, 1.432, 17.308], [5.547, 10.062, 23.681], [0.016, 3.06, 21.612], [4.018, 6.252, 16.219], [2.646, 8.162, 20.356], [0.3, 3.061, 23.674], [5.595, 1.312, 25.638], [2.829, 3.062, 23.874], [8.406, 8.314, 25.691], [4.301, 3.061, 25.265], [10.33, 4.116, 15.551], [6.964, 1.313, 24.166], [3.153, 1.313, 25.688], [1.315, 6.626, 20.05], [1.397, 4.866, 22.024], [6.966, 4.813, 24.165], [5.035, 3.699, 10.966], [5.668, 9.791, 18.005], [5.534, 10.134, 21.651], [0.298, 10.061, 23.675], [3.737, 3.488, 20.693], [0.298, 6.562, 23.676], [8.407, 4.815, 25.69], [5.565, 2.906, 21.429], [6.962, 8.313, 24.168], [1.716, 4.81, 24.159], [9.526, 1.404, 21.604], [0.062, 10.151, 21.495], [4.654, 6.31, 18.196], [9.334, 10.066, 19.836], [4.298, 10.062, 25.265], [9.16, 6.861, 19.562], [6.347, 4.825, 21.891], [1.428, 8.282, 22.059], [5.515, 6.704, 21.533], [1.715, 1.312, 24.158], [9.551, 6.562, 25.262], [3.974, 0.404, 18.714], [5.595, 4.811, 25.635], [2.957, 5.092, 18.177], [4.298, 6.561, 25.265], [5.55, 3.061, 23.68], [8.04, 8.477, 20.127], [6.708, 1.29, 22.095], [4.243, 8.502, 21.538], [3.153, 8.312, 25.687], [5.745, 7.868, 17.243], [0.346, 1.313, 25.63], [6.788, 0.827, 17.427], [6.482, 6.829, 19.783], [6.798, 8.303, 22.012], [10.429, 6.556, 21.493], [2.826, 10.062, 23.875], [8.075, 10.063, 23.878], [5.594, 8.312, 25.64], [5.983, 1.218, 12.158], [9.424, 8.346, 21.688], [3.496, 8.216, 18.52], [6.281, 2.864, 19.633], [3.929, 6.238, 20.351], [6.386, 9.546, 14.027], [4.485, 9.985, 16.337], [9.141, 0.586, 17.82], [9.385, 7.542, 17.114], [1.607, 9.933, 20.013], [9.099, 0.95, 15.493], [2.263, 9.941, 17.085], [8.39, 5.662, 17.131], [6.371, 9.773, 19.909], [8.319, 3.103, 18.109], [9.389, 4.733, 21.199], [2.501, 8.41, 15.738], [2.375, 3.543, 15.022], [9.839, 3.829, 11.617], [7.415, 1.203, 13.878], [0.379, 2.14, 15.18], [4.267, 1.134, 21.474], [7.044, 3.044, 15.55], [7.911, 4.83, 19.218], [9.236, 7.024, 14.827], [4.642, 8.114, 15.414], [8.271, 4.764, 15.057], [4.343, 2.394, 13.908], [4.393, 2.548, 16.626], [3.327, 3.64, 12.349], [2.712, 1.465, 20.049], [1.192, 6.599, 13.969], [5.971, 4.806, 17.964], [1.915, 5.681, 15.865], [0.091, 9.356, 17.22], [6.395, 5.932, 14.872]]}, "structure_after_r2SCAN": {"cell_angstrom": [10.5, 10.5, 31.0], "elements": "O O O Si O Si Si Si Si O O O Si O O Si O O Si O Si O O Si O Si O Si O Si O O O O O Si O O Si O Si O O O O O O Si O O O O O O O Si O Si Si Si Si O Si O O O O O Si O O O O Hf O Hf Hf O O O O O O O O O Hf Hf O O O Hf O Hf O O O O Hf O Hf O O O Hf O Hf Hf O O O O Hf Hf Hf O Hf Hf O Hf O O O Hf Hf Hf O O O Hf O Hf O O O O O O O O Hf O O O O O O O O O O Ce Ce O O Ce O O O O O O Ce Ce Ce O O Ce O Ce Ce O O Ce Ce O O Ce O O", "tags": "101001111001011111000011000010001111110101010010000100011110101101010100221221221222211121211122222122112111212212211112111122121221112121111222111111111111111111111111111111111111", "positions_angstrom": [[4.589, 8.268, 9.719], [8.64, 5.703, 7.589], [2.304, 9.793, 9.182], [5.654, 4.928, 6.779], [6.681, 10.021, 8.889], [5.348, 0.298, 8.526], [6.203, 4.741, 10.898], [9.991, 6.982, 13.267], [1.135, 4.568, 9.174], [6.353, 4.644, 8.226], [8.553, 8.902, 7.471], [0.846, 2.387, 12.358], [1.719, 0.686, 8.57], [6.593, 5.069, 12.491], [5.725, 6.192, 10.421], [9.606, 9.764, 11.684], [4.448, 9.728, 7.674], [0.671, 10.305, 11.694], [2.967, 1.622, 6.001], [2.766, 3.223, 5.69], [8.082, 9.222, 8.968], [2.188, 3.916, 8.059], [7.415, 7.722, 9.252], [1.424, 1.184, 11.426], [8.873, 7.211, 5.442], [7.969, 4.474, 8.436], [9.904, 9.843, 5.43], [2.728, 4.519, 6.644], [4.037, 5.341, 13.277], [0.227, 0.651, 5.971], [0.451, 7.987, 6.812], [4.494, 1.259, 5.508], [8.744, 3.09, 13.358], [9.156, 9.674, 10.078], [7.682, 4.334, 10.144], [3.506, 8.814, 8.643], [1.277, 1.58, 9.844], [6.652, 8.658, 11.36], [8.563, 2.838, 6.048], [3.028, 1.302, 11.739], [8.208, 5.837, 6.018], [8.691, 0.312, 12.475], [2.876, 1.287, 7.595], [4.608, 0.674, 9.896], [8.455, 3.114, 7.662], [5.592, 3.574, 5.914], [5.202, 7.485, 13.015], [9.53, 8.482, 6.258], [0.432, 0.506, 7.587], [6.58, 5.996, 5.971], [1.726, 0.815, 5.309], [1.676, 4.494, 10.709], [4.114, 5.325, 6.905], [0.811, 6.047, 8.598], [7.326, 1.817, 5.633], [6.07, 7.722, 10.132], [2.088, 1.244, 15.193], [4.541, 0.674, 11.504], [5.781, 8.968, 12.662], [1.43, 6.865, 7.346], [3.168, 2.495, 15.148], [1.761, 5.754, 6.195], [5.522, 5.927, 13.416], [10.111, 3.978, 9.38], [8.563, 4.352, 5.362], [4.395, 9.719, 12.215], [5.712, 1.647, 7.746], [9.437, 5.679, 12.418], [5.797, 2.002, 6.176], [9.733, 8.291, 12.341], [2.737, 7.598, 7.976], [9.898, 2.016, 5.667], [7.496, 3.333, 23.551], [8.97, 10.332, 24.936], [0.254, 6.911, 17.024], [8.972, 3.332, 24.936], [1.132, 8.582, 23.833], [0.602, 3.43, 19.57], [-0.234, 5.08, 25.304], [2.246, 6.832, 23.548], [7.397, 9.233, 17.736], [4.967, 6.834, 23.354], [7.825, 1.583, 25.364], [2.573, 5.082, 25.362], [7.494, 6.835, 23.552], [0.962, 1.592, 21.64], [5.799, 3.02, 17.213], [1.83, 5.074, 19.757], [-0.235, 8.582, 25.306], [0.255, 1.63, 17.129], [4.966, 10.332, 23.355], [-0.507, 3.299, 21.288], [3.556, 6.433, 15.92], [2.102, 8.404, 20.044], [-0.281, 3.331, 23.348], [5.014, 1.582, 25.311], [2.248, 3.332, 23.548], [7.825, 8.584, 25.365], [3.72, 3.331, 24.938], [10.114, 4.274, 15.529], [6.383, 1.583, 23.84], [2.572, 1.583, 25.361], [0.77, 6.876, 19.76], [0.856, 5.121, 21.703], [6.384, 5.083, 23.838], [4.937, 3.764, 10.926], [5.244, 10.011, 17.644], [4.961, 10.409, 21.315], [-0.284, 10.331, 23.349], [3.205, 3.738, 20.339], [-0.283, 6.832, 23.349], [7.826, 5.085, 25.364], [5.007, 3.163, 21.121], [6.381, 8.583, 23.841], [1.135, 5.08, 23.833], [8.983, 1.664, 21.22], [-0.45, 10.408, 21.181], [4.181, 6.543, 17.891], [8.83, 10.279, 19.537], [3.716, 10.332, 24.939], [8.613, 7.112, 19.337], [5.795, 5.088, 21.547], [0.875, 8.559, 21.726], [4.964, 6.972, 21.215], [1.134, 1.582, 23.832], [8.97, 6.832, 24.936], [3.472, 0.523, 18.423], [5.014, 5.081, 25.308], [2.436, 5.308, 17.874], [3.717, 6.831, 24.938], [4.969, 3.331, 23.354], [7.487, 8.739, 19.852], [6.14, 1.549, 21.767], [3.698, 8.761, 21.198], [2.572, 8.582, 25.36], [5.208, 8.081, 16.936], [-0.235, 1.583, 25.304], [6.353, 1.057, 17.065], [5.936, 7.099, 19.466], [6.239, 8.574, 21.688], [9.87, 6.831, 21.185], [2.244, 10.332, 23.549], [7.494, 10.333, 23.552], [5.013, 8.582, 25.313], [5.857, 1.357, 12.104], [8.87, 8.62, 21.414], [2.875, 8.368, 18.168], [5.771, 3.079, 19.338], [3.386, 6.485, 20.046], [6.354, 9.657, 13.978], [4.024, 10.176, 16.006], [8.686, 0.921, 17.645], [8.902, 7.824, 16.839], [1.089, 10.18, 19.657], [8.751, 1.147, 15.37], [1.74, 10.058, 16.889], [8.036, 5.833, 16.973], [5.842, 10.049, 19.589], [7.88, 3.253, 17.871], [8.846, 4.972, 20.886], [1.972, 8.61, 15.406], [2.094, 3.702, 14.728], [9.699, 3.831, 11.535], [7.193, 1.335, 13.85], [0.113, 2.299, 14.986], [3.698, 1.407, 21.126], [6.668, 3.188, 15.311], [7.428, 5.109, 18.982], [9.044, 7.021, 14.605], [4.048, 8.32, 15.07], [8.028, 4.857, 14.962], [4.136, 2.472, 13.857], [3.917, 2.752, 16.539], [3.182, 3.736, 12.3], [2.183, 1.733, 19.657], [0.993, 6.595, 13.696], [5.51, 5.046, 17.689], [1.432, 5.822, 15.754], [-0.442, 9.651, 16.948], [6.188, 6.035, 14.849]]}, "run_times": ["melt and quench of 2 cells with the learned potential PET-MAD, 64 runs (180 atoms): 2,544 to 5,465 s each on 4 vCPUs (AMD EPYC, Intel Xeon).", "r²SCAN relaxation, 127 runs (180 atoms): 558 to 12,392 s each on 16 vCPUs (AMD EPYC, Intel Xeon).", "HSE06 single point, 4 runs (180 atoms): 775 to 987 s each on 16 vCPUs (AMD EPYC, Intel Xeon)."]}